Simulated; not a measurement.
{"formula": "C14H12N4", "space_group": "P-1", "property": "refractive index and optical absorption", "method": {"name": "r²SCAN+rVV10 by independent particles, moved to HSE06's gap, without excitons, local fields, phonons or spin–orbit coupling", "program": "dft", "known_error": "In our tests on three crystals of molecules or rare-gas atoms the refractive index was 6 to 9% too high, partly because their relaxed cells are denser than the measured ones."}, "notes": ["Local fields, which are strong in a molecule or a molecular ion, would lower the index most along its bonds, and can halve the birefringence.", "The onsets rest on HSE06's gap, which is too narrow in such crystals, and leave out excitons, which lower a real edge and so take back much of that error, or reverse it. In our two tests, that gap lay 0.3 and 0.4 eV above the measured edge of absorption.", "Coordinates of k are in the reciprocal axes of the conventional cell.", "The remaining notes are on the crystal's structure and ground state.", "In a crystal of molecules, the gap in r²SCAN+rVV10 was typically 35 to 45% narrower than by G₀W₀ in our tests."], "structure": {"cell": {"a": 4.238, "b": 11.594, "c": 11.907, "alpha": 98.08, "beta": 98.97, "gamma": 92.93}, "sites": [["C", "2i", 0.0126, 0.3699, 0.2355], ["C", "2i", 0.0756, 0.1887, 0.7003], ["C", "2i", 0.1671, 0.4556, 0.3256], ["C", "2i", 0.1425, 0.1661, 0.8125], ["C", "2i", 0.1826, 0.1139, 0.6149], ["C", "2i", 0.2053, 0.7233, 0.7434], ["C", "2i", 0.2548, 0.4572, 0.1047], ["C", "2i", 0.2593, 0.7243, 0.63], ["C", "2i", 0.3681, 0.5431, 0.3016], ["C", "2i", 0.3477, 0.0195, 0.645], ["C", "2i", 0.3715, 0.8106, 0.8282], ["C", "2i", 0.4125, 0.545, 0.1882], ["C", "2i", 0.405, 0.0036, 0.7601], ["C", "2i", 0.4105, 0.0961, 0.2022], ["H", "2i", 0.0562, 0.7375, 0.3207], ["H", "2i", 0.0674, 0.2234, 0.8824], ["H", "2i", 0.1296, 0.4522, 0.413], ["H", "2i", 0.1375, 0.1303, 0.5267], ["H", "2i", 0.1889, 0.7528, 0.9557], ["H", "2i", 0.2315, 0.0628, 0.1266], ["H", "2i", 0.2824, 0.4543, 0.0153], ["H", "2i", 0.2855, 0.1332, 0.2706], ["H", "2i", 0.4337, 0.9585, 0.5812], ["H", "2i", 0.4754, 0.876, 1.0011], ["H", "2i", 0.4867, 0.6095, 0.3706], ["H", "2i", 0.4309, 0.388, 0.8339], ["N", "2i", 0.0604, 0.3718, 0.1263], ["N", "2i", 0.3058, 0.7253, 0.5364], ["N", "2i", 0.3036, 0.076, 0.8426], ["N", "2i", 0.3373, 0.818, 0.9376]], "relaxed_in": "r²SCAN+rVV10", "starting_structure": "a measured one from the Crystallography Open Database"}, "values": {"refractive_index_at_long_wavelengths": 1.83, "electronic_permittivity": 3.36, "refractive_index_at_589_nm": 1.9, "refractive_index_at_589_nm_by_polarisation": {"at 26° from a": 1.67, "at 33° from b": 1.97, "at 26° from c": 2.04}, "birefringence_at_long_wavelengths": 0.332, "birefringence_at_589_nm": 0.379, "abbe_number": 15, "onset_of_direct_absorption_at_1_per_μm_eV": 3.51, "onset_above_band_gap_eV": 0.01, "onset_of_direct_absorption_at_10_per_μm_eV": 3.64, "direct_absorption_at_589_nm_per_μm": 0, "efficiency_of_an_ideal_solar_cell_0.5_μm_thick_by_direct_absorption_percent": 1.2}, "ground_state": {"method": "r²SCAN+rVV10", "program": "dft", "energy_above_hull_meV_per_atom": 212, "magnetic_order": "none"}, "notes_on_the_results": {"notes": ["Every transition is moved up by 0.72 eV, which makes the least direct gap 3.51 eV, as in HSE06. That is also its band gap, to within 0.02 eV.", "The transition across r²SCAN+rVV10's least direct gap, at the zone-boundary point k = (0.5, 0, 0), is forbidden or nearly so: its Kane energy 2|p|²/m is under 0.01 eV. The first transition at that point whose mean Kane energy is 1 eV or more lies 1.52 eV higher.", "Some polarisation reaches 1 per μm at 3.51 eV, and at 3.94 eV all of them do, a spread of 0.43 eV. The first polarisation lies at 32° from b and the last at 40° from a, 84° apart.", "Up to 11 eV, the mean ε₂, smoothed by 0.1 eV, has 6 peaks, of which the lowest in energy and the most prominent are 3.2 at 4.0 eV, 3.3 at 5.3 eV, 5.2 at 6.3 eV and 2.4 at 8.9 eV.", "The remaining notes are on the crystal's structure and ground state.", "Its volume ends 7% smaller than in the measured structure from which it began. The calculation leaves out thermal and zero-point expansion."]}, "run_times": {"this_property": ["HSE06 single point with band energies (60 atoms, 20 k-points, bands at 4 k-points): 43 s on 32 vCPUs (Intel Xeon).", "r²SCAN+rVV10 single point with independent-particle optics (60 atoms, 40 k-points, 20-point k-mesh for the optics, 229 bands, k·p interpolation between the k-points): 73 s on 16 vCPUs (Intel Xeon).", "r²SCAN+rVV10 single point with independent-particle optics (60 atoms, 40 k-points, 1 k-point for the optics, 83 empty bands): 2.8 min on 16 vCPUs (Intel Xeon).", "Together these used 87 vCPU-minutes."]}}